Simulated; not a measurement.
{"formula": "SrAg2SnGe", "space_group": "I4mm", "property": "electric field gradients and quadrupole couplings", "method": {"name": "r²SCAN", "program": "dft", "known_error": "In our tests on 74 crystals, 83 quadrupole couplings of various elements lay typically 10% from the measured ones, and within 25% four times in five, though small ones can be far off."}, "notes": ["The gradients are for atoms at rest. Vzz is the tensor's principal value of largest size. A coupling is the size of eQVzz/h, for the isotope's tabulated quadrupole moment Q (Stone, IAEA, INDC(NDS)-0833, 2021).", "Spin–orbit coupling is left out, which can move the gradients at and beside Sn. In our tests it moved some heavy elements' by next to nothing, and Bi's in Bi₂Se₃ by over half."], "caution": "Some of these results are doubtful; see the notes after them.", "structure": {"cell": {"a": 4.572, "c": 11.261}, "sites": [["Sr", "2a", 0, 0, 0], ["Ag", "4b", 0, 0.5, 0.2356], ["Sn", "2a", 0, 0, 0.3783], ["Ge", "2a", 0, 0, 0.6136]], "relaxed_in": "r²SCAN", "starting_structure": "a calculated one from the Open Quantum Materials Database"}, "values": {"sites": {"Sr": {"Vzz_1e21_V_per_m2": 1.46, "asymmetry": 0.0, "isotope": "87Sr", "quadrupole_coupling_size_MHz": 10.8, "highest_NQR_line_MHz": 1.79}, "Ag": {"Vzz_1e21_V_per_m2": 2.26, "asymmetry": 0.29}, "Sn": {"Vzz_1e21_V_per_m2": 3.84, "asymmetry": 0.0}, "Ge": {"Vzz_1e21_V_per_m2": 5.39, "asymmetry": 0.0, "Vzz_axis": "along c (towards a neighbouring Sn)", "isotope": "73Ge", "quadrupole_coupling_size_MHz": 25.5, "highest_NQR_line_MHz": 4.26}}}, "ground_state": {"method": "r²SCAN", "program": "dft", "energy_above_hull_meV_per_atom": 10, "magnetic_order": "none"}, "notes_on_the_results": {"notes": ["By Löwdin's projections, Ge's p orbital along the axis of Vzz holds 0.93 electrons, and the two across it 1.14 each on average. These counts move charge from anions to cations, so they compare only between sites with like neighbours, and to about 0.03 electron. In our tests such counts followed large changes of a gradient, but not always those of about 10%.", "At Sr, Ag and Sn, a coarser mesh of k-points may change the gradient by up to a quarter, or by 0.04 × 10²¹ V/m² where it is small."]}, "run_times": {"this_property": ["r²SCAN single point with electric field gradients (5 atoms, 3,888 k-points): 17 s on 16 vCPUs (Intel Xeon).", "r²SCAN single point with electric field gradients (5 atoms, 1,600 k-points): 26 s on 4 vCPUs (AMD EPYC).", "r²SCAN single point (5 atoms, 864 k-points): 24 s on 4 vCPUs (AMD EPYC).", "Together these used 7.9 vCPU-minutes."]}}